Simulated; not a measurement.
{"formula": "C26H28O4", "space_group": "P-1", "property": "effective masses", "method": {"name": "r²SCAN+rVV10 without spin–orbit coupling or phonons, as the bare bands' conductivity masses, averaged over each edge's carriers at 300 K", "program": "The DFT code and BoltzTraP2 26.3.1"}, "notes": ["A carrier's mass is the harmonic mean over directions.", "The distance to the next band is the least at one k-point, among the states within 0.1 eV of the edge.", "Values are capped at 50 mₑ. A heavier mass is only rough, and the interpolation's noise can make it far too light.", "Coordinates of k are in the reciprocal axes of the conventional cell.", "The remaining notes are on the crystal's structure and ground state.", "In a crystal of molecules, the gap in r²SCAN+rVV10 was typically 35 to 45% narrower than by G₀W₀ in our tests."], "structure": {"cell": {"a": 6.306, "b": 7.424, "c": 11.3, "alpha": 97.14, "beta": 97.16, "gamma": 99.9}, "sites": [["C", "2i", -0.0047, 0.1245, 0.3807], ["C", "2i", 0.0081, 0.6526, 0.096], ["C", "2i", 0.003, 0.2574, 0.4793], ["C", "2i", 0.011, 0.8029, 0.1913], ["C", "2i", 0.1841, 0.4524, 0.9568], ["C", "2i", 0.188, 0.9183, 0.2553], ["C", "2i", 0.1851, 0.0636, 0.3536], ["C", "2i", 0.1993, 0.3328, 0.5542], ["C", "2i", 0.2182, 0.6116, 0.0565], ["C", "2i", 0.2452, 0.8444, 0.9266], ["C", "2i", 0.2936, 0.4217, 0.2083], ["C", "2i", 0.3816, 0.1442, 0.4282], ["C", "2i", 0.3889, 0.2754, 0.5282], ["H", "2i", 0.1448, 0.6973, 0.5005], ["H", "2i", 0.099, 0.894, 0.949], ["H", "2i", 0.1499, 0.1827, 0.7882], ["H", "2i", 0.1592, 0.9344, 0.6756], ["H", "2i", 0.1537, 0.4362, 0.2548], ["H", "2i", 0.2028, 0.4348, 0.6324], ["H", "2i", 0.2008, 0.7427, 0.8444], ["H", "2i", 0.2518, 0.296, 0.1416], ["H", "2i", 0.3341, 0.4231, 0.9275], ["H", "2i", 0.3479, 0.8992, 0.2365], ["H", "2i", 0.3642, 0.9612, 0.9117], ["H", "2i", 0.4297, 0.4089, 0.274], ["H", "2i", 0.4577, 0.6681, 0.4137], ["H", "2i", 0.4708, 0.9019, 0.5916], ["O", "2i", 0.3467, 0.7694, 0.0234], ["O", "2i", 0.3646, 0.5807, 0.1555]], "relaxed_in": "r²SCAN+rVV10", "starting_structure": "a measured one from the Crystallography Open Database"}, "values": {"electron_mass_mₑ": 6.2, "electron_masses_by_direction_mₑ": {"at 27° from the normal to the ac plane": 2.8, "at 5° from [10−1]": 9.4, "at 25° from [1−10]": "over 50"}, "electron_density_of_states_mass_mₑ": 10, "effective_density_of_conduction_states_at_300_K_per_cm3": 8e+20, "conduction_bottom_at": "near k = (−0.24, 0.23, 0.13)", "distance_to_the_next_conduction_band_eV": 0.01, "hole_mass_mₑ": 3.9, "hole_masses_by_direction_mₑ": {"at 4° from [011]": 1.4, "at 12° from a": 26, "at 24° from [01−1]": 35}, "hole_density_of_states_mass_mₑ": 6.4, "effective_density_of_valence_states_at_300_K_per_cm3": 4e+20, "valence_top_at": "zone-boundary point k = (0, 0, 0.5)", "distance_to_the_next_valence_band_eV": 0.12}, "ground_state": {"method": "r²SCAN+rVV10", "program": "dft", "energy_above_hull_meV_per_atom": 219, "magnetic_order": "none"}, "notes_on_the_results": {"notes": ["Electrons, whose edge lies at a point near k = (−0.24, 0.23, 0.13): 2.77 mₑ at 27° from the normal to the ac plane, 9.43 at 5° from [10−1] and 51 at 25° from [1−10], with a harmonic mean of 6.17. Their density-of-states mass, with all bands and valleys, is 10.0 mₑ. At the edge's own wavevector, the next band lies 0.27 eV higher. Among the states within 0.1 eV of the edge, that vertical distance falls to about 0.01 eV.", "The remaining notes are on the crystal's structure and ground state.", "Its volume ends 7% smaller than in the measured structure from which it began. The calculation leaves out thermal and zero-point expansion."], "on_the_method": {"known_error": "We have no test on crystals of molecules or on bands as narrow as its electrons' and holes', whose masses depend strongly on the functional, and whose real carriers often hop as small polarons."}}, "run_times": {"this_property": ["r²SCAN+rVV10 single point with band energies, 6 runs (58 atoms, 18 k-points): from 9 s (bands at 1 k-point) to 60 s (bands at 320 k-points) on 16 vCPUs (Intel Xeon), summing to 3.9 min.", "BoltzTraP2, band interpolation and Boltzmann transport (58 atoms, 4 bands, 590 irreducible k-points): 7 s on 4 vCPUs (AMD EPYC).", "Together these used 63 vCPU-minutes."]}}